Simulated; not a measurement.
{"formula": "Sr5InAl8", "space_group": "R-3m", "property": "Bader charges", "method": {"name": "r²SCAN, with Bader's analysis of the density", "program": "our DFT code", "known_error": "In our tests on over 100 crystals, our DFT code's and VASP's mean charges of an element differed by 0.01 e in the median, and by about 0.3 e at most, in perchlorates, where our DFT code's match a calculation with all the electrons."}, "notes": ["Sites are numbered by element in the order of the structure's list, and are given only where an element's atoms differ by 0.05 e or more.", "A Bader charge is not an oxidation state: in a salt it's usually smaller, and in an alloy it also counts how the atoms share the space.", "Our own script averages the atoms' charges, and gives any maximum of the density on a bond between two like atoms of a non-metal or metalloid to those atoms.", "Electrons between the atoms, as in an electride, count as an atom's unless the density has a maximum there."], "structure": {"cell": {"a": 5.893, "c": 35.962}, "sites": [["Sr", "3a", 0, 0, 0], ["Sr", "6c", 0, 0, 0.1838], ["Sr", "6c", 0, 0, 0.2835], ["In", "3b", 0, 0, 0.5], ["Al", "6c", 0, 0, 0.3759], ["Al", "18h", 0.1596, 0.8404, 0.0991]], "relaxed_in": "r²SCAN", "starting_structure": "a calculated one, made by putting other elements into a structure from the Materials Project or the Crystallography Open Database and relaxing it with the learned potential PET-OMat"}, "values": {"mean_charges_e": {"Sr": 1.25, "In": -1.02, "Al": -0.65}, "charges_of_unlike_sites_e": {"Sr1": 1.31, "Sr2": 1.22, "Sr3": 1.23, "Al1": -1.02, "Al2": -0.53}, "mean_basin_volumes_Å3": {"Sr": 21.0, "In": 31.3, "Al": 28.0}}, "ground_state": {"method": "r²SCAN", "program": "our DFT code", "energy_above_hull_meV_per_atom": 23, "magnetic_order": "none"}, "run_times": {"this_property": ["Our DFT code, r²SCAN single point with Bader charges (14 atoms, 338 k-points): 14 s on 16 vCPUs (AMD EPYC)."]}}